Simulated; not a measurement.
{"formula": "SbP2O7", "space_group": "P2_1", "property": "orbital make-up of the electronic states", "method": {"name": "r²SCAN, with Löwdin's projections of the states", "program": "our DFT code", "known_error": "In our tests on 61 crystals, our DFT code and VASP agreed within 0.05 eV on a centre and 1 point on a share nine times in ten, but another choice of orbitals often changes a share by 10 to 60% of itself, and typically moves a centre by 0.1 eV, or by 0.3 for an early metal's d and 0.7 for a metal's p."}, "notes": ["Our DFT code projects the states on free atoms' orbitals, made orthogonal by Löwdin's method, and our own script averages over energy, so counts and shares are approximate.", "A shell's centre is the mean energy of the middle 80% of its filled states, over all its element's atoms, and its marks are the means around their 10% and 90% points. Its count includes its share of the bonds, so a formally empty shell has one too.", "Energies are from the valence-band top, and states are counted down to −12 eV, or −17 for Sb 5s. A shell may have gaps between its marks, so its centre is a mean and needn't be a level. Weight in a distant band can pull a mark far out, and the centre too.", "The shares of the highest filled and the lowest empty state are means over any states that are degenerate with them. Those within 0.3 eV can differ, since a flatter band nearby can outweigh that state.", "The rest of the states lies in shells that aren't named, such as most elements' outer s, or in no orbital, as between the atoms.", "These states are calculated without spin–orbit coupling, which would split Sb 5p.", "The remaining notes are on the crystal's structure and ground state.", "r²SCAN can choose the wrong magnetic order, or give one to a crystal that really has none."], "caution": "Some of these results are doubtful; see the notes after them.", "values": {"filled_shells": {"Sb 5s": {"electrons_per_atom": 1.3, "centre_eV": -7.79, "lower_mark_eV": -12.8, "upper_mark_eV": -0.1}, "Sb 5p": {"electrons_per_atom": 1.2, "centre_eV": -7.99, "lower_mark_eV": -9.8, "upper_mark_eV": -4.5}, "P 3p": {"electrons_per_atom": 1.0, "centre_eV": -7.45, "lower_mark_eV": -10.0, "upper_mark_eV": -4.5}, "O 2p": {"electrons_per_atom": 4.8, "centre_eV": -5.16, "lower_mark_eV": -8.9, "upper_mark_eV": -3.1}}, "shares_within_0.3_eV_of_the_valence_band_top_percent": {"O 2p": 41, "Sb 5s": 40, "P 3p": 4, "Sb 5p": 1, "the rest": 13}, "shares_within_0.3_eV_of_the_conduction_band_bottom_percent": {"Sb 5s": 42, "O 2p": 41, "P 3p": 4, "Sb 5p": 1, "the rest": 13}, "shares_of_the_highest_filled_state_percent": {"O 2p": 45, "Sb 5s": 40, "P 3p": 2, "Sb 5p": 1, "the rest": 12}, "shares_of_the_lowest_empty_state_percent": {"Sb 5s": 42, "O 2p": 36, "P 3p": 6, "Sb 5p": 2, "the rest": 14}}, "structure": {"cell": {"a": 4.97, "b": 8.376, "c": 7.171, "beta": 109.05}, "sites": [["Sb", "2a", 0.2177, 0, 0.2253], ["P", "2a", 0.2052, 0.7302, 0.596], ["P", "2a", 0.3986, 0.3181, 0.02], ["O", "2a", 0.0543, 0.1961, 0.3407], ["O", "2a", 0.1141, 0.8241, 0.4049], ["O", "2a", 0.1848, 0.4542, 0.9779], ["O", "2a", 0.2664, 0.1523, 0.008], ["O", "2a", 0.3719, 0.5791, 0.5881], ["O", "2a", 0.4095, 0.8489, 0.7562], ["O", "2a", 0.4092, 0.82, 0.1078]], "relaxed_in": "r²SCAN", "starting_structure": "a calculated one from the Materials Project"}, "ground_state": {"method": "r²SCAN", "program": "our DFT code", "energy_above_hull_meV_per_atom": 69, "magnetic_order": "antiferromagnetic"}, "notes_on_the_results": {"notes": ["What a shell has below the lowest energy that is counted, as in the 2s bands of N, O and F, is left out, so its count can be short. That limit may run through a band here, so the marks and centres of P 3p may depend on it.", "The remaining notes are on the crystal's structure and ground state.", "The crystal lies 69 meV per atom above another structure of this formula, one from the Materials Project in space group Pna2_1.", "In r²SCAN, a gap as narrow as this crystal's is often half the real one, or less.", "By the formula's charges, its Sb has a partly filled s shell, so in the real crystal those ions may split into two valences, and have no moments. In our tests the lowest forms of BaBiO₃, SrBiO₃ and BiO₂ had two Bi sites and no moments."]}, "run_times": {"this_property": ["Our DFT code, r²SCAN single point with density of states (20 atoms, 120 k-points, 672-point k-mesh for the density of states, spin-polarised): 2.7 min on 16 vCPUs (AMD EPYC)."]}}